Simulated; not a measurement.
{"formula": "RbVF3", "space_group": "Pm-3m", "property": "band gap", "method": {"name": "HSE06, without phonons or spin–orbit coupling", "program": "dft", "known_error": "In our tests on 44 magnetic insulators of 3d metals, HSE06 missed the measured gap, mostly an edge of absorption, by 0.7 eV on average, and was usually too wide."}, "notes": ["Whether the gap is direct is judged in the zone of the magnetic cell, which is twice as large as the crystal's primitive cell and folds its bands.", "Excitations within a partly filled d shell can absorb light far below this gap.", "The remaining notes are on the crystal's structure and ground state.", "r²SCAN+U can choose the wrong magnetic order, or give one to a crystal that really has none."], "structure": {"cell": {"a": 4.188}, "sites": [["Rb", "1a", 0, 0, 0], ["V", "1b", 0.5, 0.5, 0.5], ["F", "3c", 0, 0.5, 0.5]], "relaxed_in": "r²SCAN+U (U = 1 eV on V)", "starting_structure": "a measured one from the Crystallography Open Database"}, "values": {"band_gap_eV": 4.15, "gap_type": "indirect", "least_direct_gap_eV": 4.31, "sizes_of_the_largest_moments_within_atomic_spheres_μB": {"V": 2.29}}, "ground_state": {"method": "r²SCAN+U", "program": "dft", "energy_above_hull_meV_per_atom": 0, "band_gap_eV": 3.27, "magnetic_order": "antiferromagnetic"}, "run_times": {"this_property": ["HSE06 single point (10 atoms, 4×4×4 k-mesh, spin-polarised): 8 s on 16 vCPUs (AMD EPYC)."]}}